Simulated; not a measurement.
{"material": "Hf0.5Zr0.5O2 with La on 12.5% of the cation sites and Nb on 12.5% of the cation sites, stress-free", "wanted": "its permittivity, stiffness and piezoelectric constants", "series": ["Hf0.5Zr0.5O2 with 4 X on cation sites and 4 Nb on cation sites, in a cell of 32 formula units, stress-free: the element X changes", "Hf0.5Zr0.5O2 with n La on cation sites and n Nb on cation sites, in a cell of 32 formula units, stress-free: the number n changes", "Fluorite oxides with 4 La on cation sites and 4 Nb on cation sites, in a cell of 32 formula units, stress-free: the host changes"], "method": "Plane-wave PAW DFT in our DFT code, at 0 K, in a neutral periodic cell of 32 formula units, Hf12Zr12La4Nb4O64, with a smooth cutoff centred at 570 eV (510 in HSE06). Structures were searched with the learned potential PET-MAD, and relaxed on the forces of r²SCAN+rVV10. The cations are in one fixed quasi-random arrangement. The search for the tetragonal phase leans against forms in which Hf and Zr lose their eighth bond, so such a form can lie lower. The cell's edges are relaxed and its angles held, but for the monoclinic one. Values in r²SCAN, PBEsol, LDA and HSE06 are each relaxed again in that functional, on its own lattice. Gaps are between the last filled and the first empty level on four k-points that include Γ, after a search for lower electronic states. Optical permittivities and Born charges are by perturbation theory, on k-points that our DFT code refines. The ions' harmonic response, the stiffness and the Berry phases are by finite differences on the k-point (¼, ¼, ¼), and in HSE06 on those four points.", "definitions": "Permittivities are relative and at fixed strain, stiffnesses are at fixed field, and piezoelectric constants are the proper ones. All are those of one domain, with no part from moving walls, hopping defects or a change of phase. Axes 1, 2 and 3 are x, y and z, which lie along or near each cell's a, b and c. In the polar phase a is the long axis, and c points along the polarisation as counted from the fluorite structure. The tetragonal phase has a cell like the fluorite's, and its fourfold axis is that of its largest shift, which is usually a. d33f is along c, with the plane across it clamped. A mean is a third of the trace. The effective polar frequency is that at which one vibration with all the Born charges' strength would give the ions' part of the permittivity. The shifts are means along axis 3, for a field or a strain along it, and linearity is tested only there. Coordinations are Hoppe's effective ones.", "known_errors": ["Mean errors of r²SCAN+rVV10 against measurements at room temperature, with marks that were set beforehand: monoclinic and polar fluorites' static permittivity, 17% on 4 values (mark 25%); bulk yttria-stabilised zirconia's static permittivity, 21% on 4 values (mark 20%) and 44% on 1 change with doping, which misses; doped tetragonal and cubic films' static permittivity, 41% on 6 values (mark 25%), which misses; yttria-stabilised zirconia's optical permittivity, 9% on 1 value (mark 10%).", "For HfO2 and its alloys alone, the sizes were off by these amounts: static permittivity −31 to +145% (8 values).", "For ZrO2 and its alloys alone, the sizes were off by these amounts: static permittivity −11 to +27% (6 values); optical permittivity +9% (1 value).", "Laboratories differ by up to about half on these permittivities. Stiffnesses, piezoelectric constants, strained films and uncompensated vacancies weren't checked against measurements.", "Against denser k-meshes, in one or two doped cells, the semilocal permittivities, stiffnesses and e33 moved by 0.2% at most, and the shears' e by under 2%, but the one k-point splits tetragonal HfO2's two equal principal values by up to 6%.", "In 16 polar cells VASP, along our DFT code's patterns of shifts, differed on average by 2.9% in the ions' part of ε33, 3.7% in e33 and 0.6% in C33.", "In 3 doped hafnias, the standard deviation between two or three quasi-random arrangements was 0 to 2% in the monoclinic phase's mean static permittivity, 1 to 5% in the polar one's, 18 to 39% in the tetragonal one's and 7 to 43% in e33.", "In 5 doped zirconias, the standard deviation between two or three quasi-random arrangements was 0 to 1% in the monoclinic phase's mean static permittivity, 1 to 10% in the polar one's, 2 to 7% in the tetragonal one's and 3 to 32% in e33."], "doubts": ["Some of these results are doubtful; see the notes after them."], "phases": {"polar orthorhombic (Pca2₁)": {"mean_static_permittivity": {"r²SCAN+rVV10": 30.8, "PBEsol": 35.8, "LDA": 28.9}, "static_permittivity_11_22_33": {"r²SCAN+rVV10": [23.7, 30.7, 38.1], "PBEsol": [25.2, 33.5, 48.5], "LDA": [23.7, 29.9, 33.0]}, "mean_optical_permittivity": {"r²SCAN+rVV10": 5.05, "PBEsol": 5.51, "LDA": 5.54}, "e33_C_per_m2": {"r²SCAN+rVV10": -3.79, "PBEsol": -4.74, "LDA": -3.02}, "e31_C_per_m2": {"r²SCAN+rVV10": -3.88, "PBEsol": -4.47, "LDA": -2.04}, "e32_C_per_m2": {"r²SCAN+rVV10": -2.42, "PBEsol": -2.48, "LDA": -1.64}, "e15_C_per_m2": {"r²SCAN+rVV10": -0.43, "PBEsol": -0.36, "LDA": -0.24}, "e24_C_per_m2": {"r²SCAN+rVV10": 0.82, "PBEsol": 0.98, "LDA": 0.9}, "d33_pm_per_V": {"r²SCAN+rVV10": -11.8, "PBEsol": -19.4, "LDA": -9.4}, "d31_pm_per_V": {"r²SCAN+rVV10": -18.0, "PBEsol": -28.6, "LDA": -3.5}, "d32_pm_per_V": {"r²SCAN+rVV10": 0.5, "PBEsol": 3.2, "LDA": 0.0}, "d15_pm_per_V": {"r²SCAN+rVV10": -5.7, "PBEsol": -3.9, "LDA": -3.3}, "d24_pm_per_V": {"r²SCAN+rVV10": 12.8, "PBEsol": 22.2, "LDA": 11.7}, "d33f_pm_per_V": {"r²SCAN+rVV10": -13.9, "PBEsol": -19.97, "LDA": -10.46}, "C11_C22_C33_GPa": {"r²SCAN+rVV10": [219, 340, 279], "PBEsol": [210, 331, 264], "LDA": [316, 364, 298]}, "C23_C13_C12_GPa": {"r²SCAN+rVV10": [102, 41, 89], "PBEsol": [101, 37, 89], "LDA": [123, 93, 139]}, "C44_C55_C66_GPa": {"r²SCAN+rVV10": [76, 63, 102], "PBEsol": [65, 55, 96], "LDA": [80, 74, 113]}, "Hill_bulk_and_shear_moduli_GPa": {"r²SCAN+rVV10": [135, 84], "PBEsol": [123, 74], "LDA": [185, 93]}, "gap_eV": {"r²SCAN+rVV10": 3.43, "PBEsol": 3.02, "LDA": 2.99}, "lattice_constants_A": {"r²SCAN+rVV10": [5.306, 5.111, 5.133], "PBEsol": [5.294, 5.101, 5.128], "LDA": [5.233, 5.066, 5.079]}, "no_value": {"r²SCAN": "It distorted past our own limits for counting it as that phase, or changed its variant. It ended 0.37 Å rms from the pure polar phase, with 2 atoms over 0.7 Å from its sites, and 50% of the way to the tetragonal phase.", "HSE06": "It relaxed to a structure nearer to the Pbcn phase. It ended 0.37 Å rms from the pure Pbcn phase, with 4 atoms over 0.7 Å from its sites, and 48% of the way to the polar phase."}, "what_explains_them_in_r²SCAN+rVV10": {"volume_per_cation_site_A3": 34.8, "density_g_per_cm3": 7.736, "by_element": {"La": {"coordination": 6.8, "bond_A": 2.375, "bader_charge_e": 2.14, "mean_born_charge_e": 4.33, "shift_against_O_pm_per_MV_per_cm": 4.77, "shift_against_O_pm_per_percent_of_strain": -8.47}, "Hf": {"coordination": 6.6, "bond_A": 2.136, "bader_charge_e": 2.73, "mean_born_charge_e": 5.29, "shift_against_O_pm_per_MV_per_cm": 3.91, "shift_against_O_pm_per_percent_of_strain": -6.47}, "Zr": {"coordination": 6.6, "bond_A": 2.149, "bader_charge_e": 2.69, "mean_born_charge_e": 5.4, "shift_against_O_pm_per_MV_per_cm": 3.83, "shift_against_O_pm_per_percent_of_strain": -6.08}, "Nb": {"coordination": 5.9, "bond_A": 2.017, "bader_charge_e": 2.86, "mean_born_charge_e": 6.24, "shift_against_O_pm_per_MV_per_cm": 4.51, "shift_against_O_pm_per_percent_of_strain": -7.81}, "O": {"coordination": 3.1, "bond_A": 2.132, "bader_charge_e": -1.33, "mean_born_charge_e": -2.66}}, "largest_shear_stress_that_the_held_shape_leaves_GPa": 0.6, "anions'_mean_polar_shift_A": 0.272, "effective_polar_frequency_per_cm": 260, "ions'_part_of_the_permittivity_33": {"linear": 33.1, "between fields of ±1 MV/cm": 82.8}, "with_the_ions_clamped": {"e33_C_per_m2": 0.63, "C33_GPa": 415}, "ions'_part_of_e33_C_per_m2": {"linear": -4.41, "between strains of ±0.5%": -11.71}}}, "tetragonal (P4₂/nmc)": {"mean_static_permittivity": {"r²SCAN+rVV10": 38.9, "r²SCAN": 49.8, "PBEsol": 41.6, "LDA": 36.0, "HSE06": 33.7}, "static_permittivity's_principal_values": {"r²SCAN+rVV10": [24.4, 42.5, 49.8], "r²SCAN": [23.7, 42.5, 83.3], "PBEsol": [26.6, 46.6, 51.5], "LDA": [26.2, 40.6, 41.3], "HSE06": [20.6, 34.7, 45.7]}, "mean_optical_permittivity": {"r²SCAN+rVV10": 5.0, "r²SCAN": 4.96, "PBEsol": 5.46, "LDA": 5.5, "HSE06": 4.6}, "Hill_bulk_and_shear_moduli_GPa": {"r²SCAN+rVV10": [189, 52]}, "gap_eV": {"r²SCAN+rVV10": 3.66, "r²SCAN": 3.69, "PBEsol": 3.24, "LDA": 3.2, "HSE06": 4.8}, "lattice_constants_A": {"r²SCAN+rVV10": [5.155, 5.233, 5.148], "r²SCAN": [5.166, 5.262, 5.159], "PBEsol": [5.147, 5.213, 5.138], "LDA": [5.107, 5.153, 5.097], "HSE06": [5.159, 5.293, 5.146]}, "share_of_Hf_and_Zr_with_eight_bonds_of_those_that_vacancies_allow": {"r²SCAN+rVV10": 0.71, "r²SCAN": 0.67, "PBEsol": 0.71, "LDA": 0.79, "HSE06": 0.42}, "what_explains_them_in_r²SCAN+rVV10": {"volume_per_cation_site_A3": 34.72, "density_g_per_cm3": 7.753, "by_element": {"La": {"coordination": 7.9, "bond_A": 2.426, "bader_charge_e": 2.16, "mean_born_charge_e": 4.3, "shift_against_O_pm_per_MV_per_cm": 1.39}, "Hf": {"coordination": 6.7, "bond_A": 2.148, "bader_charge_e": 2.74, "mean_born_charge_e": 5.36, "shift_against_O_pm_per_MV_per_cm": 1.88}, "Zr": {"coordination": 6.5, "bond_A": 2.15, "bader_charge_e": 2.69, "mean_born_charge_e": 5.43, "shift_against_O_pm_per_MV_per_cm": 1.78}, "Nb": {"coordination": 4.4, "bond_A": 1.922, "bader_charge_e": 2.83, "mean_born_charge_e": 5.97, "shift_against_O_pm_per_MV_per_cm": 1.7}, "O": {"coordination": 3.0, "bond_A": 2.127, "bader_charge_e": -1.33, "mean_born_charge_e": -2.66}}, "largest_shear_stress_that_the_held_shape_leaves_GPa": 0.5, "anions'_mean_tetragonal_shift_along_a_b_c_A": [0.12, 0.25, 0.09], "effective_polar_frequency_per_cm": 224, "ions'_part_of_the_permittivity_33": {"linear": 42.2, "between fields of ±1 MV/cm": 42.3}}}, "monoclinic (P2₁/c)": {"mean_static_permittivity": {"r²SCAN+rVV10": 23.4, "r²SCAN": 24.7, "PBEsol": 23.1, "LDA": 21.8, "HSE06": 24.5}, "static_permittivity's_principal_values": {"r²SCAN+rVV10": [18.0, 23.2, 29.0], "r²SCAN": [18.3, 24.4, 31.4], "PBEsol": [18.3, 24.1, 26.9], "LDA": [17.3, 22.7, 25.3], "HSE06": [17.9, 23.6, 32.1]}, "mean_optical_permittivity": {"r²SCAN+rVV10": 4.87, "r²SCAN": 4.83, "PBEsol": 5.35, "LDA": 5.4, "HSE06": 4.49}, "Hill_bulk_and_shear_moduli_GPa": {"r²SCAN+rVV10": [163, 65]}, "gap_eV": {"r²SCAN+rVV10": 3.3, "r²SCAN": 3.32, "PBEsol": 2.75, "LDA": 2.69, "HSE06": 4.51}, "lattice_constants_A": {"r²SCAN+rVV10": [5.403, 5.184, 5.212], "r²SCAN": [5.424, 5.201, 5.229], "PBEsol": [5.321, 5.166, 5.262], "LDA": [5.239, 5.115, 5.232], "HSE06": [5.414, 5.2, 5.22]}, "what_explains_them_in_r²SCAN+rVV10": {"angles_deg": [90.0, 90.0, 98.5], "volume_per_cation_site_A3": 36.09, "density_g_per_cm3": 7.458, "by_element": {"La": {"coordination": 6.5, "bond_A": 2.352, "bader_charge_e": 2.14, "mean_born_charge_e": 4.31, "shift_against_O_pm_per_MV_per_cm": 0.61}, "Hf": {"coordination": 6.5, "bond_A": 2.13, "bader_charge_e": 2.72, "mean_born_charge_e": 5.26, "shift_against_O_pm_per_MV_per_cm": 0.73}, "Zr": {"coordination": 6.5, "bond_A": 2.14, "bader_charge_e": 2.68, "mean_born_charge_e": 5.3, "shift_against_O_pm_per_MV_per_cm": 0.74}, "Nb": {"coordination": 5.8, "bond_A": 2.018, "bader_charge_e": 2.86, "mean_born_charge_e": 6.18, "shift_against_O_pm_per_MV_per_cm": 0.91}, "O": {"coordination": 3.2, "bond_A": 2.132, "bader_charge_e": -1.32, "mean_born_charge_e": -2.63}}, "largest_shear_stress_that_the_held_shape_leaves_GPa": 1.4, "effective_polar_frequency_per_cm": 300, "ions'_part_of_the_permittivity_33": {"linear": 18.8, "between fields of ±1 MV/cm": 18.9}}}}, "changes": {"from": "Hf0.5Zr0.5O2, stress-free", "the polar phase's mean static permittivity": {"r²SCAN+rVV10": 7.9, "PBEsol": 11.6, "LDA": 6.2, "methods_agree_on_the_sign": "yes"}, "the polar phase's e33, in C/m²": {"r²SCAN+rVV10": -2.27, "PBEsol": -3.3, "LDA": -1.41, "methods_agree_on_the_sign": "yes"}, "the polar phase's d33 with its plane clamped, in pm/V": {"r²SCAN+rVV10": -10.02, "PBEsol": -16.15, "LDA": -6.3, "methods_agree_on_the_sign": "yes"}, "the tetragonal phase's mean static permittivity": {"r²SCAN+rVV10": -21.3, "r²SCAN": -27.5, "PBEsol": -21.8, "LDA": -10.2, "HSE06": -29.2, "methods_agree_on_the_sign": "yes"}, "the monoclinic phase's mean static permittivity": {"r²SCAN+rVV10": 4.9, "r²SCAN": 5.9, "PBEsol": 3.7, "LDA": 3.3, "HSE06": 6.4, "methods_agree_on_the_sign": "yes"}}, "r²SCAN+rVV10_structure_of_the_polar_phase": {"cell_A": [[10.612, 0.0, 0.0], [0.0, 10.222, 0.0], [0.0, 0.0, 10.266]], "fractional_positions": {"La": "0.9947 0.9975 0.9930; 0.5061 0.7515 0.7433; 0.4895 0.4988 0.4961; 0.2475 0.2496 0.0072", "Hf": "0.9806 0.9953 0.4992; 0.0123 0.7577 0.2482; 0.9802 0.4961 0.4989; 0.0140 0.2609 0.7440; 0.7344 0.7676 0.4946; 0.7356 0.2562 0.4974; 0.5199 0.7601 0.2534; 0.4882 0.4925 0.0054; 0.5113 0.2576 0.7503; 0.2609 0.9877 0.2572; 0.2384 0.7502 0.0018; 0.2295 0.7657 0.5042", "Zr": "0.0087 0.7545 0.7437; 0.9897 0.4939 0.9999; 0.0134 0.2615 0.2590; 0.7609 0.9919 0.7507; 0.7657 0.9907 0.2495; 0.7373 0.7604 0.0039; 0.7679 0.4923 0.2408; 0.7339 0.2562 0.9943; 0.4823 0.9793 0.0034; 0.4852 0.9962 0.5020; 0.2606 0.9917 0.7488; 0.2315 0.2622 0.5037", "Nb": "0.7687 0.4882 0.7513; 0.5240 0.2495 0.2450; 0.2632 0.4886 0.7581; 0.2638 0.4978 0.2516", "O": "0.8611 0.8439 0.8640; 0.8814 0.8607 0.6208; 0.8669 0.8589 0.3741; 0.8753 0.8456 0.1311; 0.9329 0.5811 0.8089; 0.8056 0.5946 0.5790; 0.9324 0.5942 0.3240; 0.8222 0.5899 0.0660; 0.8587 0.3616 0.8696; 0.8868 0.3617 0.6218; 0.8583 0.3631 0.3759; 0.8905 0.3610 0.1231; 0.9109 0.1071 0.8055; 0.8149 0.0941 0.5631; 0.9294 0.0927 0.3250; 0.8016 0.0958 0.0776; 0.6242 0.8961 0.8811; 0.6367 0.9131 0.6170; 0.6177 0.9031 0.3699; 0.6305 0.8911 0.1271; 0.6926 0.6340 0.8238; 0.5583 0.7025 0.5259; 0.6859 0.6578 0.3148; 0.5734 0.6546 0.0703; 0.6112 0.3941 0.8720; 0.6503 0.3887 0.6334; 0.6135 0.3776 0.3564; 0.6427 0.3884 0.1176; 0.6684 0.1566 0.8253; 0.5634 0.1692 0.5691; 0.6809 0.1581 0.3191; 0.5588 0.1602 0.0817; 0.3571 0.8666 0.8822; 0.3681 0.8715 0.6158; 0.3653 0.8619 0.3732; 0.3910 0.8323 0.1217; 0.4117 0.5857 0.8450; 0.3086 0.6091 0.6054; 0.4214 0.5968 0.2965; 0.3100 0.5772 0.0748; 0.3700 0.3647 0.8652; 0.3719 0.3541 0.6318; 0.3439 0.3673 0.3684; 0.4057 0.3642 0.1408; 0.4200 0.1013 0.8336; 0.3183 0.0996 0.5742; 0.4351 0.1091 0.3246; 0.3240 0.0619 0.0898; 0.1239 0.8664 0.8630; 0.1264 0.8978 0.6203; 0.1108 0.8868 0.3761; 0.1479 0.8757 0.1352; 0.1760 0.6349 0.8285; 0.0629 0.6631 0.5649; 0.1838 0.6481 0.3263; 0.0641 0.6625 0.0696; 0.1133 0.3915 0.8704; 0.1351 0.4027 0.6302; 0.1075 0.3949 0.3848; 0.1343 0.4159 0.1420; 0.1557 0.1388 0.8192; 0.0628 0.1653 0.5690; 0.1821 0.1532 0.3295; 0.0637 0.1737 0.0960"}}, "notes_on_the_results": {"doubts": ["The polar phase's softest strain has a modulus of 51 GPa in r²SCAN+rVV10, 35 GPa in PBEsol and 70 GPa in LDA, so the constants d that involve it are uncertain.", "The polar phase's ions don't respond linearly to fields of ±1 MV/cm in r²SCAN+rVV10, so its linear values may hold only for much smaller ones.", "The polar phase's ions don't respond linearly to strains of ±0.5% in r²SCAN+rVV10, so its linear values may hold only for much smaller ones.", "In every method the tetragonal cell has distorted with the cell's own period, and only 42 to 79% of the Hf and Zr that could have eight bonds keep them. That can halve its permittivity.", "In r²SCAN+rVV10 the monoclinic cell lies 25% of the way from the pure phase to the tetragonal phase, so its permittivity can be far from an undistorted one's."]}, "run_times": ["one phase's search with PET-MAD, and its r²SCAN+rVV10 relaxations in our DFT code, 6 runs (96 atoms): 236 to 673 s each on 8 vCPUs (AMD EPYC).", "r²SCAN+rVV10 relaxations and responses to fields and strains, for 3 phases, in our DFT code (96 atoms): 4,903 s on 16 vCPUs (AMD EPYC).", "the phases relaxed again in r²SCAN, in our DFT code, with steps from PET-MAD (96 atoms): 412 s on 8 vCPUs (AMD EPYC).", "r²SCAN relaxations and responses to fields and strains, for 2 phases, in our DFT code (96 atoms): 1,291 s on 16 vCPUs (AMD EPYC).", "the phases relaxed again in PBEsol, in our DFT code, with steps from PET-MAD (96 atoms): 273 s on 8 vCPUs (AMD EPYC).", "PBEsol relaxations and responses to fields and strains, for 3 phases, in our DFT code (96 atoms): 1,571 s on 16 vCPUs (AMD EPYC).", "the phases relaxed again in LDA, in our DFT code, with steps from PET-MAD (96 atoms): 265 s on 8 vCPUs (AMD EPYC).", "LDA relaxations and responses to fields and strains, for 3 phases, in our DFT code (96 atoms): 1,687 s on 16 vCPUs (Intel Xeon).", "HSE06 relaxations and responses to fields and strains, for 3 phases, in our DFT code (96 atoms): 546 s on one H200."]}